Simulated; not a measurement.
{"molecule": "TiCl2Br", "what": "The cross section and rate for the ionisation of bromodichlorotitanium by electrons, with its polarisability, in the gas", "formula": "BrCl2Ti", "about": "Each species is calculated as one molecule in vacuum, in its lowest form found. Molecules are chosen to fill series, and some have never been made.", "series": ["The ions of MCl2Br, in the gas", "The ions of TiCl2X, in the gas", "The ions of TiClₙBr, in the gas", "The ions of TiCl₃₋ₙBrₙ, in the gas", "The ions of TiCl2Brₙ, in the gas"], "method": {"structure": "The lowest form found of the neutral, a doublet, from starts that the learned potential OrbMol-v2 proposed. It was relaxed in ωB97X-D3(BJ), in PySCF.", "cross_section": "The binary-encounter-Bethe (BEB) model of Kim and Rudd (Phys. Rev. A 50, 3954), a formula with no fitted constant, on the binding and kinetic energies of Hartree–Fock orbitals from PySCF 2.15.1. Those are in def2-TZVP. The level with the largest share (31%) of the orbital that ωB97X-D3(BJ)'s ion lacks is moved to ωB97M-V's vertical ionisation energy, as is any that lies above that, and the others keep Hartree–Fock's energies, which are often too deep. The rates depend strongly on those levels, so they're rougher than the peak. It's the total over all the ions that a collision gives, but leaves out excitation followed by autoionisation. Orbitals of like energies are listed together. Atoms beyond Ne have that basis uncontracted, and SBKJC core potentials, after Huo and Kim (Chem. Phys. Lett. 319, 576). Ionisation from those cores is left out.", "on_G₀W₀'s_levels": "The same sum, on ωB97X-D3(BJ)'s orbitals in that basis, with their binding energies from PySCF's G₀W₀ (density-fitted, by analytic continuation), and with no level moved. Each estimates a band of the photoelectron spectrum, without spin–orbit coupling, though beyond about 20 eV a real band often breaks up into satellites. Levels that DFT puts deeper than 40 eV only keep DFT's energies, and are marked so. A level's make-up is Löwdin's, in the free atoms' orbitals. Each spin has levels of its own, which only roughly stand for the ion's multiplets.", "dipole_and_polarisability": "ωB97M-V without its VV10 term, in PySCF, with all electrons in x2c-TZVPPall and diffuse functions. The polarisability is the electronic part alone, from the dipole in small static fields."}, "checks_against_measurements": ["On 1 measured peak cross section of a transition metal's compound, BEB on Hartree–Fock's levels is off by 0.30 Å² (2.0%), but that is too few to judge. BEB on G₀W₀'s levels is off by 9.7%.", "The rates, and the cross sections away from the peak, aren't checked.", "On 23 measured first photoelectron bands of transition metals' compounds (mostly closed shells), G₀W₀ is off by a mean of 0.25 eV (2.6%) and at most 0.7 eV, which passes the limit of 5% that was set beforehand. Their deeper levels aren't checked.", "On 16 measured polarisabilities (of hydrides, halides, three metallocenes and OsO4), ωB97M-V is off by a mean of 0.31 Å³ (3.6%), which passes the limit of 6% that was set beforehand, as do its trends. It had no case like this one, so this counts as unchecked."], "doubts": ["Some of these results are doubtful; see the notes after them."], "vertical_ionisation_energy_eV": {"ωB97M-V": 9.35, "PBE0-D3(BJ)": 9.11, "r²SCAN-D4": 8.75, "B2GP-PLYP-D3(BJ)": 8.78, "CCSD(T)": 8.95}, "Hartree–Fock_orbitals_[binding_eV,kinetic_eV,electrons]": [[11.8, 19.1, 2], [12.1, 18.0, 2], [12.9, 35.3, 1], [13.2, 22.7, 7], [13.4, 33.7, 1], [13.7, 23.7, 1], [13.9, 39.2, 1], [14.3, 30.1, 2], [14.8, 25.1, 1], [16.0, 70.9, 1, "moved to the ionisation energy"], [28.1, 14.4, 2], [29.6, 15.9, 4], [50.9, 66.5, 1], [52.4, 65.4, 2], [54.3, 66.0, 3], [82.4, 37.3, 1], [84.3, 37.3, 1]], "BEB_cross_section_Å²": {"10 eV": 0.0281, "12 eV": 0.14, "15 eV": 1.68, "20 eV": 5.11, "30 eV": 9.22, "50 eV": 12.4, "70 eV": 12.9, "100 eV": 12.4, "200 eV": 9.68, "500 eV": 5.62, "1000 eV": 3.39}, "its_peak": {"eV": 70, "Å²": 12.9}, "BEB_rate_coefficient_for_Maxwellian_electrons_m³_per_s": {"kT = 2 eV": {"value": 2.3e-16, "with_the_methods'_highest_and_lowest_ionisation_energies": [2.3e-16, 2.6e-16]}, "kT = 3 eV": {"value": 2.3e-15, "with_the_methods'_highest_and_lowest_ionisation_energies": [2.3e-15, 2.4e-15]}, "kT = 5 eV": {"value": 1.7e-14, "with_the_methods'_highest_and_lowest_ionisation_energies": [1.7e-14, 1.7e-14]}, "kT = 10 eV": {"value": 9.1e-14, "with_the_methods'_highest_and_lowest_ionisation_energies": [9.1e-14, 9.3e-14]}}, "on_G₀W₀'s_levels": {"G₀W₀_levels_[binding_eV,kinetic_eV,electrons,make-up]": [[9.6, 88.8, 1, "73% Ti 3d"], [11.3, 20.0, 2, "74% Br 4p, 24% Cl 3p"], [11.5, 19.3, 2, "91% Br 4p"], [12.3, 23.7, 2, "53% Br 4p, 42% Cl 3p"], [12.4, 22.9, 4, "87% Cl 3p"], [12.6, 25.2, 2, "88% Cl 3p"], [12.8, 26.9, 1, "58% Cl 3p, 22% Br 4p"], [12.9, 30.5, 1, "50% Cl 3p, 25% Br 4p"], [13.3, 33.6, 2, "80% Cl 3p"], [13.7, 26.4, 1, "80% Cl 3p"], [13.8, 34.2, 1, "71% Cl 3p"], [24.1, 14.8, 2, "90% Br 4s"], [24.8, 16.1, 4, "89% Cl 3s"], [45.3, 65.2, 2, "99% Ti 3p", "DFT's"], [46.4, 65.1, 4, "99% Ti 3p", "DFT's"], [71.3, 36.9, 2, "99% Ti 3s", "DFT's"]], "BEB_cross_section_Å²": {"10 eV": 0.0117, "12 eV": 0.231, "15 eV": 2.38, "20 eV": 6.05, "30 eV": 10.5, "50 eV": 13.8, "70 eV": 14.3, "100 eV": 13.7, "200 eV": 10.6, "500 eV": 6.1, "1000 eV": 3.67}, "its_peak": {"eV": 68, "Å²": 14.3}, "BEB_rate_coefficient_for_Maxwellian_electrons_m³_per_s": {"kT = 2 eV": 3.1e-16, "kT = 3 eV": 2.9e-15, "kT = 5 eV": 2e-14, "kT = 10 eV": 1.1e-13}, "agreement": "Its first level, at 9.65 eV, is 3% above ωB97M-V's vertical ionisation energy without its spin–orbit shift. Its peak is 11% above that on Hartree–Fock's levels, and its rate at kT = 3 eV is 27% above theirs."}, "in_ωB97M-V": {"dipole_moment_D": 0.02, "mean_polarisability_Å³": 12.6}, "atoms_in_ωB97X-D3(BJ)_Å": "Ti 0.000 0.000 0.000; Cl -2.085 -0.664 -0.022; Cl 1.174 -0.114 1.843; Br 0.977 0.834 -1.953", "notes_on_the_results": {"doubts": ["ωB97M-V is 0.41 eV from CCSD(T) for the vertical ionisation energy, so the main value is unsure.", "CCSD(T) is unsure, since its triples move it by 0.86 eV for the vertical ionisation energy."]}, "run_times": ["ωB97X-D3(BJ) relaxations of a neutral species, with its vibrations, and its single points in four functionals and with spin–orbit coupling, and its ions at that structure, its Hartree–Fock orbitals and its dipole in small fields, in PySCF (4 atoms): 738 s on 4 vCPUs (AMD EPYC).", "ωB97X-D3(BJ) single points of a neutral and its cation, with the neutral's Hartree–Fock orbitals and G0W0 levels, in PySCF (4 atoms): 111 s on 4 vCPUs (Intel Xeon)."]}